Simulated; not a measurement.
{"formula": "BaSrSn2Sb", "space_group": "Imm2", "property": "relaxed structure and formation energy", "method": {"name": "r²SCAN+rVV10", "program": "dft"}, "notes": ["A learned potential took the relaxation's first steps, and DFT finished it. No distortion of lower symmetry was looked for, except any that an order of spins or orbitals brings, so the crystal may be unstable against one.", "The values with spin–orbit coupling rest on a further run, with no atom moved. All the others leave it out.", "The hull is built from a list of measured and predicted phases of these elements, in the same method. Most of those were relaxed by a learned potential and then loosely by DFT, which in a few left the potential's cell as it was.", "The states at the Fermi level are averaged over about 0.1 eV.", "A label such as Sn1 counts that element's sites, in the structure's order.", "Our list of phases has no other structure of this formula, so none was compared."], "values": {"formation_energy_eV_per_atom": -0.801, "energy_above_hull_meV_per_atom": 106, "cohesive_energy_eV_per_atom": 3.58, "band_gap_eV": 0.0, "states_at_fermi_level_per_eV_per_atom": 0.36, "unenhanced_sommerfeld_coefficient_mJ_per_K2_per_mol_of_atoms": 0.85, "density_g_per_cm3": 5.41, "volume_Å3_per_atom": 35.88, "magnetic_order": "none", "formation_energy_with_spin_orbit_eV_per_atom": -0.805, "band_gap_with_spin_orbit_eV": 0.0, "states_at_fermi_level_with_spin_orbit_per_eV_per_atom": 0.36, "dimensions_of_bonding": 3, "is_polar": true, "nearest_neighbours_Å": {"Sn–Sb": 2.81, "Sn–Sn": 2.87, "Sr–Sb": 3.34, "Ba–Sb": 3.64}, "neighbours": {"Ba": "4 Sb at 3.64 Å, 6 Sn (4 at 3.70 and 2 at 4.04 Å) and 2 Sr at 4.49 Å", "Sr": "2 Sb at 3.34 Å, 6 Sn (4 at 3.51 and 2 at 3.59 Å) and 2 Ba at 4.49 Å", "Sn1": "1 Sb at 2.81 Å, 2 Sn at 2.87 Å, 2 Sr at 3.59 Å and 4 Ba at 3.70 Å", "Sn2": "2 Sn at 2.87 Å (107° apart), 4 Sr at 3.51 Å and 2 Ba at 4.04 Å", "Sb": "1 Sn at 2.81 Å, 2 Sr at 3.34 Å and 4 Ba at 3.64 Å"}, "lowest_mixture_of_other_formulas": [{"formula": "BaSn2", "space_group": "P-3m1", "share_of_atoms": 0.524, "formation_energy_eV_per_atom": -0.726, "structure_is_from": "the Materials Project"}, {"formula": "Sr14Sn3Sb12", "space_group": "R3", "share_of_atoms": 0.404, "formation_energy_eV_per_atom": -1.116, "structure_is_by_analogy": true}, {"formula": "Ba5Sn2Sb6", "space_group": "Pbam", "share_of_atoms": 0.057, "formation_energy_eV_per_atom": -0.99, "structure_is_by_analogy": true}, {"formula": "Ba2Sr3Sb4", "space_group": "P2_1/c", "share_of_atoms": 0.016, "formation_energy_eV_per_atom": -1.295, "structure_is_by_analogy": true}], "energy_above_that_mixture_meV_per_atom": 106}, "structure": {"cell": {"a": 4.618, "b": 4.963, "c": 15.655}, "sites": [["Ba", "2a", 0, 0, 0], ["Sr", "2b", 0, 0.5, 0.2389], ["Sn", "2a", 0, 0, 0.4048], ["Sn", "2b", 0, 0.5, 0.7962], ["Sb", "2a", 0, 0, 0.5846]], "relaxed_in": "r²SCAN+rVV10", "before_relaxation": {"source": "a calculated one from the Alexandria database", "space_group": "Imm2", "cell": {"a": 4.71, "b": 5.002, "c": 15.573}, "sites": [["Ba", "2a", 0, 0, 0], ["Sr", "2b", 0, 0.5, 0.2406], ["Sn", "2a", 0, 0, 0.404], ["Sn", "2b", 0, 0.5, 0.7918], ["Sb", "2a", 0, 0, 0.5879]]}}, "notes_on_the_results": {"notes": ["The formation energy is relative to bcc Ba, fcc Sr (ferromagnetic in r²SCAN+rVV10, unlike the real metal; the moments lower that metal by about 8 meV per Sr atom), grey Sn and rhombohedral Sb.", "No moments survive from a start with parallel spins."], "on_the_method": {"known_error": "On compounds with a large volume per atom in our tests, it missed measured formation enthalpies by 0.06 eV per atom and volumes by 1.7% on average. Its competing phases and elements may have used any of our builds. Put on one zero, their energies agreed within 0.13 meV per atom in nine of ten, but about one magnetic run in fifty ended in another state."}}, "run_times": {"relaxation_and_ground_state": ["The learned potential PET-MAD, first guess at the structure, which DFT may not use (5 atoms): 9 s on 4 vCPUs (AMD EPYC).", "r²SCAN+rVV10 single point, 3 runs (5 atoms): from 9 s (192 k-points, light settings) to 35 s (192 k-points, spin-polarised, light settings) on 4 vCPUs, summing to 60 s.", "r²SCAN+rVV10 relaxation, 2 runs (5 atoms): 11 s (240 k-points, 8 steps) and 18 s (480 k-points, 6 steps) on 16 vCPUs (AMD EPYC).", "r²SCAN+rVV10 single point with band energies (5 atoms, 243 k-points, bands at 220 k-points): 7 s on 16 vCPUs (AMD EPYC).", "r²SCAN+rVV10 single point with density of states (5 atoms, 144 k-points, 1,152-point k-mesh for the density of states): 9 s on 16 vCPUs (AMD EPYC).", "r²SCAN+rVV10+SOC single point with density of states (5 atoms, 144 k-points, 1,152-point k-mesh for the density of states): 22 s on 16 vCPUs (AMD EPYC).", "Together these used 22 vCPU-minutes."]}}